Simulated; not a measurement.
{"material": "amorphous Ge₄₇Se₅₃", "nominal_atomic_percent": {"Ge": 47.0, "Se": 53.0}, "how_its_cells_were_made": "A learned potential (a NEP) cooled 6 melts of about 100 atoms (starting temperature 1200 K) at 0.7 K/ps, under 0.3 GPa, and another, PET-MAD, annealed them. VASP, in r²SCAN+rVV10 without spin, then relaxed each glass's atoms and volume at 0 K. The melts were cooled under a load, which was chosen to bring six trial glasses near their measured densities. So fast a quench leaves more disorder than a real glass has, and the composition may really crystallise or unmix.", "cell": "Number 3 of 6. One cell's values scatter about the glass's.", "atoms_in_the_cell": {"Ge": 47, "Se": 53}, "structure": {"method": "A learned potential's quench, last relaxed in r²SCAN+rVV10 by our DFT code.", "cubic_cell_side_angstrom": 13.96, "positions_angstrom": {"Ge": [[1.09, 1.1, 1.43], [10.34, 8.59, 3.0], [1.52, 0.77, 12.98], [13.36, 0.58, 11.75], [13.9, 12.93, 2.63], [7.36, 9.75, 8.4], [10.4, 3.51, 8.66], [6.73, 5.09, 6.9], [11.84, 11.47, 6.45], [4.07, 8.27, 10.03], [2.46, 2.96, 10.28], [1.62, 10.62, 12.57], [12.79, 3.18, 5.91], [8.91, 0.35, 0.93], [5.49, 1.67, 8.4], [6.43, 10.81, 4.54], [0.97, 5.19, 13.94], [4.08, 2.56, 5.02], [13.02, 0.34, 9.26], [8.09, 9.19, 0.28], [10.91, 11.79, 10.27], [6.54, 13.39, 7.4], [12.17, 13.06, 13.34], [8.34, 5.74, 2.49], [9.6, 11.9, 5.46], [6.61, 0.53, 3.58], [7.51, 12.24, 2.68], [11.05, 6.93, 13.9], [0.51, 4.43, 9.7], [0.21, 9.27, 9.49], [3.06, 5.02, 7.48], [11.66, 2.98, 0.4], [13.43, 13.32, 7.02], [3.67, 7.35, 13.91], [9.36, 6.46, 10.17], [7.21, 7.75, 12.23], [7.06, 4.2, 11.05], [0.23, 7.76, 11.74], [1.23, 10.84, 5.23], [4.25, 8.81, 6.53], [4.04, 13.18, 10.42], [7.8, 0.56, 11.07], [3.42, 1.53, 2.22], [9.85, 9.82, 9.17], [10.48, 5.58, 5.69], [6.63, 2.83, 0.9], [2.59, 9.11, 2.64]], "Se": [[10.21, 3.1, 6.14], [13.04, 0.82, 5.2], [13.93, 3.29, 1.61], [7.76, 2.46, 9.21], [1.62, 12.36, 6.99], [2.57, 6.23, 1.68], [12.94, 10.57, 4.51], [4.92, 8.95, 4.07], [3.34, 0.44, 4.36], [7.85, 8.24, 2.52], [2.22, 3.13, 6.37], [2.22, 11.63, 3.17], [6.97, 11.32, 0.57], [7.46, 12.08, 9.16], [9.85, 11.71, 3.1], [11.59, 9.37, 7.53], [10.87, 6.04, 2.36], [5.77, 6.37, 13.75], [13.04, 2.8, 8.46], [8.15, 6.18, 5.08], [10.65, 13.83, 9.03], [7.05, 6.37, 9.59], [11.54, 0.57, 1.21], [2.6, 6.82, 11.81], [3.61, 9.7, 0.39], [10.38, 8.42, 11.06], [8.39, 2.1, 2.68], [13.13, 5.55, 11.28], [6.25, 2.72, 5.97], [13.59, 11.54, 0.55], [5.38, 1.09, 11.25], [2.28, 0.79, 9.38], [1.8, 8.68, 5.97], [4.48, 6.17, 6.0], [8.31, 9.89, 5.9], [9.43, 4.72, 11.71], [10.12, 12.17, 12.51], [5.68, 9.51, 11.39], [4.13, 3.71, 2.97], [10.78, 6.05, 8.25], [13.55, 7.51, 0.18], [4.24, 4.36, 9.45], [12.1, 2.52, 11.96], [10.58, 9.34, 0.57], [3.0, 12.82, 12.81], [2.47, 10.22, 10.05], [1.09, 6.16, 8.18], [13.32, 11.46, 10.44], [5.33, 0.6, 1.09], [5.05, 11.91, 6.15], [2.67, 2.85, 12.63], [8.38, 2.04, 13.13], [8.4, 13.9, 5.83]]}}, "density": {"method": "The volume that VASP's r²SCAN+rVV10 gave after the learned potential's quench.", "known_error": "It was about 4% under the measured density in 32 chalcogenide glasses and films.", "g_per_cm3": 4.64}, "thermal_conductivity": {"method": "Calculated by the harmonic theory of Allen and Feldman, in r²SCAN+rVV10 without spin, by our plane-wave PAW DFT code. That relaxed the cell's atoms again at its volume, to 0.003 eV/Å, and found its force constants by perturbation theory, at 300 eV and Γ. They were interpolated to 4×4×4 wavevectors, with the long-ranged forces of the Born charges. A mode's diffusivity sums its couplings to the others by the heat flux, and we gave that sum's delta function a Gaussian's standard deviation of 0.41 meV, which is four spacings of the lower half of the modes. The modes have Bose–Einstein statistics, and the structure is frozen at every temperature. Anharmonicity, the long free paths of sound waves, any electrons' heat and a film's interfaces are left out.", "known_error": "It usually reads low, and it failed its check on changes. For about 35 chalcogenide glasses and films at room temperature, it gave a median of about 0.75 of the measured value, and 0.6 to 1.15 for eight in ten. Most bulk selenides read about 0.7, as did Ge₂Sb₂Te₅, the best-measured film, while one laboratory's films and two Te-rich glasses mostly read high. It followed the changes among bulk Ge–Ga–Se glasses, but among like tellurides it did worse than assuming none. Other temperatures are unchecked, and many such glasses soften or crystallise below 600 K.", "at_300_k_w_per_m_k": 0.199, "along_x_y_and_z_at_300_k_w_per_m_k": [0.195, 0.193, 0.21], "by_temperature_w_per_m_k": {"100 K": 0.177, "150 K": 0.19, "200 K": 0.195, "250 K": 0.198, "300 K": 0.199, "400 K": 0.201, "500 K": 0.202, "600 K": 0.202}}, "dielectric_response": {"method": "Perturbation theory in r²SCAN+rVV10 by our DFT code, on one shifted k-point, with the ions' part from the harmonic modes at Γ. One soft mode can dominate that part in a cell.", "known_error": "These weren't checked against measurements, and defect levels in a quenched cell's gap can inflate them. In 99 chalcogenide cells the electronic constant was a median 6% above that of a method in VASP, and the static one 9%. In this cell, the program warned that the k-points may be too few for this response.", "electronic_dielectric_constant": 10.3, "static_dielectric_constant": 20.8, "mean_born_charges_e": {"Ge": 2.22, "Se": -1.96}}, "run_times": ["r²SCAN+rVV10 relaxation, perturbation theory with a field and Allen–Feldman sums in our DFT code (100 atoms): 1,091 s on 16 vCPUs (AMD EPYC)."]}